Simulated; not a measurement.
{"formula": "C7H8ClNO6", "space_group": "P-1", "property": "spin–orbit splittings at the band edges", "method": {"name": "r²SCAN with spin–orbit coupling", "program": "dft", "known_error": "In our tests on 11 semiconductors with no atom heavier than tellurium, r²SCAN's split-off energies were typically 5% under the measured ones (in Carrier and Wei, arXiv:cond-mat/0403409), while its gaps are usually too narrow, and its spin splittings have had only one test against measurement (Sakano et al., arXiv:1205.3005)."}, "notes": ["The bands, and so the gap, were made self-consistent with spin–orbit coupling, with no atom moved.", "The crystal has an inversion, which with time reversal keeps every level twofold, so no band's spins are split.", "Coordinates of k are in the reciprocal axes of the conventional cell.", "The remaining notes are on the crystal's structure and ground state.", "In a crystal of molecules, the gap in r²SCAN+rVV10 was typically 35 to 45% narrower than by G₀W₀ in our tests."], "values": {"r²SCAN_gap_without_the_coupling_eV": 3.85, "r²SCAN_gap_with_the_coupling_eV": 3.85, "valence_top_at": "zone-boundary point k = (0.5, 0, 0)", "conduction_bottom_at": "zone-boundary point k = (0.5, 0, −0.5)", "valence_spin_splitting_meV": 0, "valence_spin_splitting_coefficient_α_eV_Å": 0, "conduction_spin_splitting_meV": 0, "conduction_spin_splitting_coefficient_α_eV_Å": 0}, "structure": {"cell": {"a": 4.982, "b": 9.153, "c": 9.921, "alpha": 103.17, "beta": 96.81, "gamma": 97.81}, "sites": [["C", "2i", 0.0128, 0.1264, 0.2839], ["C", "2i", 0.1278, 0.1939, 0.4233], ["C", "2i", 0.141, 0.1625, 0.1757], ["C", "2i", 0.2457, 0.9852, 0.7539], ["C", "2i", 0.3721, 0.296, 0.4537], ["C", "2i", 0.3842, 0.2646, 0.2088], ["C", "2i", 0.5032, 0.3321, 0.3463], ["H", "2i", 0.027, 0.166, 0.507], ["H", "2i", 0.053, 0.1107, 0.0674], ["H", "2i", 0.2899, 0.6375, 0.8726], ["H", "2i", 0.3048, 0.5891, 0.6307], ["H", "2i", 0.4037, 0.3643, 0.0436], ["H", "2i", 0.463, 0.3469, 0.5618], ["H", "2i", 0.5222, 0.0881, 0.6765], ["H", "2i", 0.4811, 0.7976, 0.9828], ["O", "2i", 0.0146, 0.336, 0.9442], ["O", "2i", 0.023, 0.4647, 0.7613], ["O", "2i", 0.1632, 0.7963, 0.29], ["O", "2i", 0.3467, 0.0167, 0.6448], ["O", "2i", 0.3552, 0.04, 0.8756], ["O", "2i", 0.398, 0.6138, 0.1661], ["N", "2i", 0.5161, 0.3003, 0.0935], ["Cl", "2i", 0.1301, 0.6512, 0.187]], "relaxed_in": "r²SCAN+rVV10", "starting_structure": "a measured one from the Crystallography Open Database"}, "ground_state": {"method": "r²SCAN+rVV10", "program": "dft", "energy_above_hull_meV_per_atom": 500, "magnetic_order": "none"}, "notes_on_the_results": {"notes": ["Without the coupling, neither edge is a threefold level that lies clear of the other bands, so no split-off energy is given.", "The remaining notes are on the crystal's structure and ground state.", "Its volume ends 6% smaller than in the measured structure from which it began. The calculation leaves out thermal and zero-point expansion."]}, "run_times": {"this_property": ["r²SCAN single point, 2 runs (46 atoms): 5 s (24 k-points) and 13 s (96 k-points) on 16 vCPUs (AMD EPYC).", "r²SCAN single point with band energies, 3 runs (46 atoms, 24 k-points): from 12 s (bands at 45 k-points) to 30 s (bands at 101 k-points) on 16 vCPUs, summing to 55 s.", "r²SCAN+SOC single point with band energies (46 atoms, 24 k-points, with a search for the band edges over many further k-points): 16 s on 16 vCPUs (AMD EPYC).", "Together these used 24 vCPU-minutes."]}}